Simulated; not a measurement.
{"formula": "LaPd2Ga2", "space_group": "P4/nmm", "property": "surface energy and work function", "of": {"face": "(0 0 1)", "terminations": ["Ga, with 2 Pd at 1.22 Å beneath it as cut", "La, with Pd at 1.21 Å beneath it as cut"]}, "method": {"name": "r²SCAN on a slab", "program": "dft", "known_error": "In our r²SCAN tests, work functions were 0.2 eV too low on average and up to 0.7 (37 faces of 16 crystals), and five elements' mean surface energies within 21% of measurement; compounds' are untested."}, "notes": ["The surface stress is rough: in our test on one face of a metal, it went from 0.8 to 1.9 N/m with the mesh and the thickness.", "The cut breaks 20.4 La–Ga (3.38 Å), 20.4 La–Pd (3.35 Å) and 5.1 Pd–Ga (2.50 Å) bonds per nm², for the two new faces together.", "The slab's two sides differ, so its energy and stress are their means, and any pair of numbers is in the order of the terminations.", "The slab is bare and stoichiometric. A learned potential (PET-OMat) chose its cut and starting positions, from which r²SCAN relaxed it, with its middle held. A reconstruction may have been missed, and no other thickness was tried."], "caution": "The crystal's structure or ground state is in some doubt; see the notes after the results.", "values": {"mean_surface_energy_J_per_m2": 1.26, "work_function_eV": [4.47, 2.22], "mean_tensile_surface_stress_averaged_over_directions_N_per_m": 1.7, "outer_atoms_move_out_from_slab_middle_A": [{"Ga": -0.03}, {"La": -0.25}]}, "structure": {"origin_choice": 2, "cell": {"a": 4.426, "c": 10.01}, "sites": [["La", "2c", 0.25, 0.25, 0.2508], ["Pd", "2a", 0.75, 0.25, 0], ["Pd", "2c", 0.25, 0.25, 0.6284], ["Ga", "2b", 0.75, 0.25, 0.5], ["Ga", "2c", 0.25, 0.25, 0.8779]], "relaxed_in": "r²SCAN", "starting_structure": "a calculated one from the Materials Project", "slab": {"atoms": 20, "thickness_A": 20.0, "surface_cell": {"a": 4.43, "b": 4.43, "gamma": 90.0}}}, "ground_state": {"method": "r²SCAN", "program": "dft", "energy_above_hull_meV_per_atom": 0, "magnetic_order": "none"}, "notes_on_the_results": {"notes": ["The remaining notes are on the crystal's structure and ground state.", "Learned potentials relaxed some other structures of this formula and put them higher, and DFT didn't calculate them, so one may still be lower."]}, "run_times": {"this_property": ["The learned potential PET-OMat, first guess at the structure, which DFT may not use (10 atoms): 15 s on 4 vCPUs (AMD EPYC).", "The learned potential PET-OMat, screening and relaxations of candidate slabs, 3 runs (at most 112 atoms): from 26 s (1 face) to 12 min (13 faces) on 16 vCPUs, summing to 14 min.", "r²SCAN relaxation in a fixed cell, 3 runs (cell with vacuum): from 26 s (20 atoms, 81 k-points, 4 steps) to 2.3 min (40 atoms, 24 k-points, 7 steps) on 16 vCPUs (AMD EPYC), summing to 3.4 min.", "r²SCAN single point, 6 runs: from 14 s (10 atoms, 1,183 k-points) to 64 s (30 atoms, 78 k-points, cell with vacuum) on 16 vCPUs (AMD EPYC), summing to 3.8 min.", "Together these used 5.6 vCPU-hours.", "These runs were for 3 cuts of its faces together."]}}